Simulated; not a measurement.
{"formula": "RuBrCl5", "space_group": "C2/c", "property": "effective masses", "method": {"name": "r²SCAN+rVV10 without spin–orbit coupling or phonons, as the bare bands' conductivity masses, averaged over each edge's carriers at 300 K", "program": "The DFT code and BoltzTraP2 26.3.1"}, "notes": ["The layers lie in the bc plane.", "A carrier's mass is the harmonic mean over directions.", "The distance to the next band is the least at one k-point, among the states within 0.1 eV of the edge.", "The moments are held in their order, which a real crystal may have lost at 300 K. Another order, even of nearly the same energy, can halve or double a heavy mass.", "The remaining notes are on the crystal's structure and ground state.", "Without a U, the gap in r²SCAN+rVV10 of a compound with moments on an open d shell can be several times too narrow.", "r²SCAN+rVV10 can choose the wrong magnetic order, or give one to a crystal that really has none."], "caution": "Some of these results are doubtful; see the notes after them.", "values": {"electron_mass_mₑ": 10, "electron_masses_by_direction_mₑ": {"along [101]": 5.9, "along b": 9.9, "at 18° from [10−1]": 42}, "electron_mass_within_layers_mₑ": 14, "electron_density_of_states_mass_mₑ": 8.0, "effective_density_of_conduction_states_at_300_K_per_cm3": 5.6e+20, "distance_to_the_next_conduction_band_of_its_spin_eV": 0.0, "hole_mass_mₑ": 2.9, "hole_masses_by_direction_mₑ": {"along c": 1.4, "along b": 3.4, "normal to the bc plane": 32}, "hole_mass_within_layers_mₑ": 2.0, "hole_density_of_states_mass_mₑ": 5.5, "effective_density_of_valence_states_at_300_K_per_cm3": 3.2e+20, "distance_to_the_next_valence_band_of_its_spin_eV": 0.0}, "structure": {"cell": {"a": 11.275, "b": 7.883, "c": 8.486, "beta": 109.84}, "sites": [["Ru", "4a", 0, 0, 0], ["Br", "4b", 0, 0.5, 0], ["Cl", "4e", 0, 0.1375, 0.25], ["Cl", "8f", 0.0961, 0.2469, 0.9446], ["Cl", "8f", 0.1949, 0.105, 0.6329]], "relaxed_in": "r²SCAN+rVV10", "starting_structure": "a calculated one from the Alexandria database"}, "ground_state": {"method": "r²SCAN+rVV10", "program": "dft", "energy_above_hull_meV_per_atom": 17, "magnetic_order": "antiferromagnetic"}, "notes_on_the_results": {"notes": ["The gap of these bands, 0.77 eV, is well under HSE06's, 1.91, so their edges may be other states than the real ones, or have other shapes.", "The magnetic cell is twice as large as the crystal's primitive cell. That folds the bands, so the next band can be the same one, brought from another wavevector.", "The remaining notes are on the crystal's structure and ground state.", "The ground state leaves out spin–orbit coupling, which is strong on Ru, and can change or remove the moments, and with them the order and any gap."], "on_the_method": {"known_error": "We have no test on magnets or on bands as narrow as its electrons', whose masses depend strongly on the functional, and whose real carriers often hop as small polarons."}}, "run_times": {"this_property": ["r²SCAN+rVV10 single point with band energies, 6 runs (28 atoms, 72 k-points, spin-polarised): from 37 s (bands at 1 k-point) to 5.9 min (bands at 320 k-points) on 16 vCPUs (Intel Xeon), summing to 16 min.", "BoltzTraP2, band interpolation and Boltzmann transport (28 atoms, 20 bands, 358 irreducible k-points): 7 s on 4 vCPUs (AMD EPYC).", "Together these used 4.2 vCPU-hours."]}}